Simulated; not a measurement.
{"formula": "PuCo2Si2", "space_group": "I4/mmm", "property": "surface energy and work function", "of": {"face": "(1 0 1)", "terminations": ["Pu, with Co at 0.90 Å beneath it as cut", "Co, with Si at 0.42 Å beneath it as cut"]}, "method": {"name": "r²SCAN on a slab", "program": "dft", "known_error": "In our r²SCAN tests on four faces of Fe and Ni, work functions were 0.25 to 1.0 eV too low, and Fe's mean surface energy matched measurement; other magnets' are untested."}, "notes": ["The slab was started in the crystal's magnetic order, and no other was tried at the face.", "Its f electrons can settle in other orbitals than the crystal's, which isn't checked directly. In our tests that moved a metal's surface energy by about 0.1 J/m², and made an oxide's far too high.", "The surface stress is rough: in our test on one face of a metal, it went from 0.8 to 1.9 N/m with the mesh and the thickness.", "The moments are sizes, for each element's outermost atoms, however deep those lie. Each is within a sphere whose radius is about 0.4 of its atom's shortest bond, so a change in that bond at the face changes the value by that alone.", "The cut breaks 19.5 Pu–Co (3.15 Å), 19.5 Pu–Si (3.01 Å), 9.8 Co–Co (2.71 Å) and 9.8 Co–Si (2.25 Å) bonds per nm², for the two new faces together.", "The slab's two sides differ, so its energy and stress are their means, and any pair of numbers is in the order of the terminations.", "The slab is bare and stoichiometric. A learned potential (PET-OMat) chose its cut and starting positions, from which r²SCAN relaxed it, with its middle held. A reconstruction may have been missed, and no other thickness was tried.", "The values leave out spin–orbit coupling.", "The remaining notes are on the crystal's structure and ground state.", "A partly filled 5f shell has several states in r²SCAN, and a calculation can end in one that is up to 0.1 eV per atom above the lowest, with another gap and another ranking of the magnetic orders. In our tests, r²SCAN's volumes for metals with moments on plutonium ran from 6% too small to 10% too large.", "The ground state's moments on plutonium are the spins alone, without the orbital moments that spin–orbit coupling brings. The real moments on plutonium, and their order, may be quite different, and in many such metals they vanish.", "DFT can miss strong correlation in the 5f bands of plutonium, so the real states at the Fermi level may be quite different.", "r²SCAN can give a metal moments that are too large, or that the real one lacks, and can choose the wrong order."], "caution": "Some of these results are doubtful; see the notes after them.", "values": {"mean_surface_energy_J_per_m2": 2.1, "work_function_eV": [2.39, 4.77], "mean_tensile_surface_stress_averaged_over_directions_N_per_m": 0.9, "outer_atoms_move_out_from_slab_middle_A": [{"Pu": -0.05}, {"Co": -0.25}], "moment_within_spheres_of_topmost_atoms_μB": [{"Pu": 4.94}, {"Pu": 4.57}], "their_moment_within_spheres_in_the_crystal_μB": [{"Pu": 4.7}, {"Pu": 4.7}]}, "structure": {"cell": {"a": 3.834, "c": 9.977}, "sites": [["Pu", "2a", 0, 0, 0], ["Co", "4d", 0, 0.5, 0.25], ["Si", "4e", 0, 0, 0.3688]], "relaxed_in": "r²SCAN", "starting_structure": "a calculated one from the Materials Project", "slab": {"atoms": 30, "thickness_A": 10.7, "surface_cell": {"a": 3.83, "b": 10.69, "gamma": 90.0}}}, "ground_state": {"method": "r²SCAN", "program": "dft", "energy_above_hull_meV_per_atom": 0, "magnetic_order": "antiferromagnetic"}, "notes_on_the_results": {"notes": ["The final run lies 0.02 J/m² above the end of the relaxation, so it may be in another state of its spins or orbitals, in which the atoms weren't relaxed.", "The final run leaves forces of up to 0.15 eV/Å, so the moves are rough.", "Another cut of this face gives 2.07 J/m².", "The remaining notes are on the crystal's structure and ground state.", "Learned potentials relaxed some other structures of this formula and put them higher, and DFT didn't calculate them, so one may still be lower."]}, "run_times": {"this_property": ["The learned potential PET-OMat, first guess at the structure, which DFT may not use (10 atoms): 7 s on 4 vCPUs (Intel Xeon).", "The learned potential PET-OMat, screening and relaxations of candidate slabs, 3 runs (at most 96 atoms): from 42 s (1 face) to 2.3 min (13 faces) on 16 vCPUs (AMD EPYC), summing to 3.8 min.", "r²SCAN relaxation in a fixed cell, 3 runs (spin-polarised, cell with vacuum): from 5.7 min (20 atoms, 100 k-points, 5 steps) to 77 min (50 atoms, 30 k-points, 10 steps) on 16 vCPUs (AMD EPYC), summing to 1.9 h.", "r²SCAN relaxation in a fixed cell (30 atoms, 40 k-points, spin-polarised, cell with vacuum, 6 steps): 56 min on 32 vCPUs (AMD EPYC).", "r²SCAN single point, 4 runs (spin-polarised): from 48 s (10 atoms, 1,575 k-points) to 2.6 min (20 atoms, 225 k-points, cell with vacuum) on 16 vCPUs (AMD EPYC), summing to 8.4 min.", "r²SCAN single point, 3 runs (spin-polarised, cell with vacuum): from 38 min (30 atoms, 90 k-points) to 59 min (50 atoms, 60 k-points) on 32 vCPUs (Intel Xeon), summing to 2.5 h.", "r²SCAN relaxation in a fixed cell, with its SCF unconverged (30 atoms, 40 k-points, spin-polarised, cell with vacuum): 14 min on 16 vCPUs (AMD EPYC).", "r²SCAN single point, with its SCF unconverged, 3 runs (spin-polarised, cell with vacuum): from 27 min (30 atoms, 90 k-points) to 49 min (50 atoms, 60 k-points) on 16 vCPUs (AMD EPYC), summing to 1.7 h.", "Together these used 175 vCPU-hours.", "These runs were for 4 cuts of its faces together."]}}